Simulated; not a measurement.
{"formula": "AuInO2", "space_group": "R-3m", "property": "surface energy and band edges", "of": {"face": "(0 1 -1 5)", "termination": "half a plane of Au, with O at 1.02 Å beneath it as cut"}, "method": {"name": "r²SCAN on a slab, with HSE06 for the band edges that are marked so", "program": "dft", "known_error": "In our tests on ten faces, ionisation energies were on average 0.4 eV off in HSE06 and 0.8 in r²SCAN, and up to 1.1 and 1.7 too low (MgO), and seven faces' affinities 0.3 and 0.4 eV off on average, and up to 0.9 and 1.2; the surface energy is untested."}, "notes": ["The cut leaves half of one plane on each side, and a face that ends in a whole plane can have very different values.", "The cut breaks 7.7 In–O (2.18 Å) and 3.9 Au–O (2.05 Å) bonds per nm², for the two new faces together.", "The slab is bare and stoichiometric. A learned potential (PET-OMat) chose its cut and starting positions, from which r²SCAN relaxed it, with its middle held. A reconstruction may have been missed.", "The values leave out spin–orbit coupling.", "The remaining notes are on the crystal's structure and ground state.", "The gap of an oxide of Zn, Cd, In or tetravalent Sn in r²SCAN is often half the real one."], "structure": {"cell": {"a": 3.32, "c": 18.549}, "sites": [["Au", "3a", 0, 0, 0], ["In", "3b", 0, 0, 0.5], ["O", "6c", 0, 0, 0.1105]], "relaxed_in": "r²SCAN", "starting_structure": "a calculated one from the Open Quantum Materials Database", "slab": {"atoms": 80, "thickness_A": 22.7, "surface_cell": {"a": 6.64, "b": 8.0, "gamma": 78.0}}}, "values": {"surface_energy_J_per_m2": 1.02, "ionisation_energy_eV": 5.02, "electron_affinity_eV": 4.75, "ionisation_energy_hse06_eV": 5.38, "electron_affinity_hse06_eV": 4.34, "gap_at_face_eV": 0.27, "tensile_surface_stress_averaged_over_directions_N_per_m": 0.4, "outer_atoms_move_out_from_slab_middle_A": {"Au": -0.93}}, "ground_state": {"method": "r²SCAN", "program": "dft", "energy_above_hull_meV_per_atom": 26, "magnetic_order": "none"}, "run_times": {"this_property": ["The learned potential PET-OMat, first guess at the structure, which DFT may not use (4 atoms): 16 s on 4 vCPUs (AMD EPYC).", "The learned potential PET-OMat, screening and relaxations of candidate slabs, 3 runs (at most 128 atoms): from 30 s (1 face) to 2.9 min (12 faces) on 16 vCPUs (AMD EPYC), summing to 4.3 min.", "r²SCAN relaxation in a fixed cell, 6 runs (cell with vacuum): from 17 s (28 atoms, 16 k-points, 4 steps) to 92 s (80 atoms, 12 k-points, 6 steps) on 16 vCPUs (Intel Xeon), summing to 4.4 min.", "r²SCAN single point, 7 runs (cell with vacuum): from 11 s (56 atoms, 9 k-points) to 92 s (80 atoms, 20 k-points) on 16 vCPUs, summing to 4.1 min.", "r²SCAN single point, 5 runs: from 16 s (4 atoms, 525 k-points) to 32 s (28 atoms, 9 k-points, cell with vacuum) on 4 vCPUs (Intel Xeon), summing to 2.1 min.", "r²SCAN single point with band energies, 3 runs (cell with vacuum): from 25 s (44 atoms, 25 k-points, bands at 29 k-points) to 4.6 min (80 atoms, 20 k-points, bands at 20 k-points) on 16 vCPUs, summing to 5.7 min.", "r²SCAN single point with band energies, 2 runs (4 atoms, bands at 1 k-point): 6 s (432 k-points) and 7 s (256 k-points) on 4 vCPUs (Intel Xeon).", "HSE06 single point with band energies (4 atoms, 256 k-points, bands at 1 k-point): 7 s on 16 vCPUs (AMD EPYC).", "HSE06 single point, 3 runs (cell with vacuum): from 39 s (24 atoms, 15 k-points) to 4.0 min (56 atoms, 9 k-points) on 16 vCPUs (Intel Xeon), summing to 6.0 min.", "Together these used 6.7 vCPU-hours.", "These runs were for 3 cuts of its faces together."]}}